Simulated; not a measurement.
{"formula": "RbH", "space_group": "Fm-3m", "property": "relaxed structure and ground state", "method": {"name": "PBE", "program": "VASP 6.6.1", "in_general": "The crystal is relaxed with density functional theory in VASP, a plane-wave PAW code, using PBE, a GGA functional, with spin. DFT starts from a learned potential's guess (PET-MAD or PET-OMat) where that lies near the starting structure, and from the starting structure too where the guess goes far. A few collinear magnetic orders are tried wherever a moment survives, and the relaxation keeps the starting symmetry unless such an order lowers it. All this is at 0 K, for perfectly ordered crystals, without zero-point energy, spin–orbit coupling, a Hubbard U or long-range dispersion forces. VASP gives the energies, forces and stresses, and our own optimiser moves the atoms and the cell, with the stress corrected for the finite cutoff."}, "structure": {"cell": {"a": 6.051}, "sites": [["Rb", "4a", 0, 0, 0], ["H", "4b", 0.5, 0.5, 0.5]], "relaxed_in": "PBE", "starting_structure": "a measured one, of the deuterated compound, from the Crystallography Open Database", "before_relaxation": {"space_group": "Fm-3m", "cell": {"a": 6.026}, "sites": [["Rb", "4a", 0, 0, 0], ["H", "4b", 0.5, 0.5, 0.5]]}}, "values": {"volume_Å3_per_atom": 27.7, "density_g_per_cm3": 2.59, "formation_energy_eV_per_atom": -0.159, "band_gap_eV": 2.92, "least_direct_gap_eV": 2.92, "magnetic_order": "none"}, "measured": ["Measured at 298 K: a = 6.026 Å (Fahlquist et al., Journal of the American Chemical Society, 2011; COD 4106785). That crystal had deuterium in place of hydrogen. The relaxed volume is 1.2% larger."], "notes_on_the_results": {"notes": ["Relaxed RbH: space group Fm-3m, 2 atoms in the primitive cell, 27.70 Å³ per atom, 2.59 g/cm³", "Neighbours: Rb has 6 H at 3.03 Å [RbH₆ octahedron]. H has 6 Rb at 3.03 Å.", "Formation energy: −0.159 eV per atom, from bcc Rb (space group Im-3m) and H₂ molecules.", "Magnetism: no moments survive from a start with parallel spins.", "Band gap (PBE): 2.92 eV, direct, at L."]}, "run_times": {"this_calculation": ["VASP, PBE single point (2 atoms, 5×5×5 k-mesh, spin-polarised, light settings): 11 s on 16 vCPUs (Intel Xeon).", "The learned potential PET-OMat, finite-difference Hessian to precondition DFT's relaxation, 2 runs (2 atoms): 7 to 8 s each on 4 vCPUs (Intel Xeon).", "VASP, PBE relaxation, 2 runs (2 atoms, 3 steps): 23 s (5×5×5 k-mesh) and 26 s (7×7×7 k-mesh) on 16 vCPUs (AMD EPYC).", "VASP, PBE single point with band energies (2 atoms, 6×6×6 k-mesh, bands at 50 k-points): 12 s on 16 vCPUs (Intel Xeon).", "Together these used 20 vCPU-minutes."]}}